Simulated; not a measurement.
{"material": "amorphous Al₆₉Ba₃₁ oxide", "family": "amorphous high-κ oxides", "design": {"base": "Al", "second": "Ba", "second_percent": 31, "third": null, "third_percent": 0, "fourth": null, "fourth_percent": 0, "nitrogen": 0}, "nominal_atomic_percent": {"Al": 29.42, "Ba": 13.22, "O": 57.36}, "method": "One cell of this glass, which learned potentials quenched from the melt and DFT then relaxed. One cell's values scatter about the glass's. Springs kept the hot anions from pairing. So fast a quench leaves more disorder than a real glass has, and the composition may really crystallise or unmix. VASP then calculated the cells in r²SCAN+rVV10 at one k-point, without spin. A cell counts as relaxed if no force is over 0.15 eV/Å. A learned potential proposes how the ions follow a strain or a field, and directions in which it slides are pinned. That can leave one cell's modulus a fifth too high. The moduli are Voigt's averages, an upper bound. Neighbours are counted within 1.32 times the cation's usual distance to its three nearest anions, and their means are over the cations. The mean bond length averages each kind of bond's median. The formation energy is from the elements' crystals and molecules, whose runs had their own cutoff and k-meshes, with no correction. The electrons' responses are plain r²SCAN's. The spectrum is of independent electrons on a finer mesh, with the empty bands raised by HSE06's shift. Tauc's line is fitted where α is 30,000 to 200,000 per cm, and no gap is given where it ends well below the cells' lowest transitions. The index is at 633 nm, from ε∞ in a finite field, with that spectrum's dispersion.", "check_against_measurements": {"summary": "Against measurements on dense films and bulk glasses of oxides and oxynitrides, this method's mean error, and its root-mean-square error in a change, were: density 1% low and 5% (45 cases); Young's modulus 18% low and 21% (29 cases); index 1% high and 3% (34 cases); dielectric constant κ 3% low and 37% (76 cases); Tauc gap 13% low and 23% (31 cases, and 1 with no value). Over amorphous materials of all sorts, they were 1% high and 2% for 50 bond lengths, and 1% high and 13% for 53 coordination numbers. No formation energy or thermal conductivity was compared.", "properties": {"density": {"bar": "met", "least_change_taken_as_resolved": "12%"}, "Young's modulus": {"bar": "missed, with an error in a change of 21% (23% among films), against a bar of 11% and 64% for predicting no change", "least_change_taken_as_resolved": "26%"}, "refractive index": {"bar": "missed, with an error in a change of 4.1% among films, against a bar of 3.5% and 19% for predicting no change", "least_change_taken_as_resolved": "7%"}, "dielectric constant κ": {"bar": "missed, with an error in a change of 37% (45% among films), against a bar of 15% and 90% for predicting no change", "least_change_taken_as_resolved": "57%"}, "Tauc gap": {"bar": "missed, with an error in a change of 23%, against a bar of 9% and 39% for predicting no change", "least_change_taken_as_resolved": "26%"}, "mean bond length": {"bar": "missed, with an error in a change of 2.7% among films, against a bar of 2% and 22% for predicting no change", "least_change_taken_as_resolved": "4%"}, "mean coordination number": {"bar": "missed, with an error in a change of 13% (15% among films), against a bar of 10% and 69% for predicting no change", "least_change_taken_as_resolved": "17%"}}}, "atoms_in_the_cell": {"Al": 30, "Ba": 13, "O": 58}, "density_g_per_cm3": 3.91, "youngs_modulus_gpa": 77.426, "mean_coordination": 5.0, "mean_bond_length_angstrom": 2.215, "formation_energy_ev_per_atom": -3.266, "static_dielectric_constant": 9.9, "refractive_index": 1.697, "tauc_gap_ev": 5.672, "bulk_modulus_gpa": 59.066, "shear_modulus_gpa": 30.208, "electronic_dielectric_constant": 2.825, "hse06_gap_between_levels_at_gamma_ev": 5.13, "failures": [], "structure_from_the_learned_potential": {"cubic_cell_side_angstrom": 11.46, "positions_angstrom": {"Al": [[2.656, 9.214, 11.394], [3.658, 6.456, 11.364], [10.613, 3.878, 0.128], [0.37, 6.841, 5.733], [9.05, 1.001, 0.522], [4.748, 0.314, 4.782], [0.184, 0.592, 7.099], [10.107, 5.102, 6.691], [2.827, 2.131, 4.252], [1.204, 2.901, 2.176], [6.562, 6.489, 10.194], [9.372, 6.865, 0.403], [1.32, 10.416, 9.153], [5.829, 3.189, 4.192], [6.24, 0.277, 11.021], [1.358, 2.013, 10.655], [3.552, 4.925, 2.915], [1.389, 3.85, 6.506], [10.957, 2.664, 8.523], [5.703, 8.902, 0.476], [6.904, 10.582, 5.772], [11.045, 0.919, 4.002], [11.078, 9.767, 11.348], [7.873, 1.268, 3.262], [1.177, 0.023, 1.664], [4.385, 4.065, 6.483], [2.999, 4.275, 9.109], [3.344, 6.74, 5.169], [5.62, 8.923, 3.734], [4.283, 11.063, 1.948]], "Ba": [[8.7, 10.241, 9.241], [4.623, 2.875, 0.578], [0.497, 6.692, 9.369], [0.678, 6.772, 2.128], [1.722, 9.903, 4.919], [8.536, 1.851, 6.35], [3.718, 0.887, 8.04], [4.185, 7.88, 8.152], [6.64, 5.831, 1.819], [6.952, 3.145, 9.252], [6.882, 6.522, 6.044], [9.197, 9.237, 2.991], [9.635, 4.244, 3.378]], "O": [[4.652, 1.905, 3.926], [7.837, 0.986, 10.693], [1.659, 4.645, 8.033], [4.286, 3.563, 8.15], [7.879, 7.232, 11.066], [5.172, 7.407, 11.08], [9.473, 2.726, 0.741], [6.45, 6.769, 8.497], [0.741, 2.327, 7.196], [8.306, 0.264, 1.946], [11.4, 9.451, 9.652], [3.854, 5.434, 1.277], [5.32, 1.301, 9.935], [2.011, 7.414, 6.157], [9.889, 3.895, 7.946], [4.281, 5.797, 6.325], [0.201, 4.9, 5.663], [7.229, 2.927, 3.188], [2.308, 7.536, 0.205], [11.442, 11.099, 2.874], [3.301, 5.856, 9.78], [2.741, 0.252, 2.364], [10.292, 5.545, 11.101], [0.887, 2.143, 3.758], [8.763, 4.924, 5.638], [5.227, 10.902, 6.255], [6.429, 9.997, 10.804], [2.811, 3.32, 2.721], [8.018, 10.905, 7.012], [2.547, 5.997, 3.807], [9.122, 6.462, 2.095], [2.746, 9.5, 9.665], [2.883, 3.416, 5.619], [11.104, 0.165, 5.538], [1.244, 10.061, 0.611], [5.46, 0.553, 1.131], [11.407, 3.014, 10.192], [10.328, 1.035, 8.227], [1.33, 10.774, 7.451], [10.242, 11.249, 0.057], [0.254, 4.184, 1.536], [9.485, 1.684, 3.962], [7.049, 9.102, 4.787], [11.334, 7.759, 4.343], [6.241, 8.485, 2.121], [5.126, 4.687, 3.613], [4.786, 10.474, 3.534], [4.526, 7.896, 4.61], [1.541, 0.572, 9.773], [5.931, 3.396, 5.944], [10.671, 6.726, 7.105], [2.674, 3.105, 10.383], [10.397, 8.315, 0.551], [1.101, 1.659, 0.916], [6.938, 0.497, 4.577], [6.31, 4.861, 10.85], [3.008, 0.651, 5.236], [4.079, 9.652, 0.862]]}}, "structure_relaxed_by_dft": {"cubic_cell_side_angstrom": 11.437, "positions_angstrom": {"Al": [[2.668, 9.201, 11.369], [3.657, 6.447, 11.338], [10.603, 3.88, 0.13], [0.349, 6.822, 5.728], [9.049, 1.014, 0.52], [4.724, 0.305, 4.774], [0.18, 0.578, 7.085], [10.059, 5.085, 6.691], [2.817, 2.128, 4.247], [1.215, 2.902, 2.172], [6.544, 6.463, 10.168], [9.357, 6.854, 0.403], [1.33, 10.398, 9.133], [5.818, 3.184, 4.187], [6.256, 0.282, 10.999], [1.357, 2.011, 10.639], [3.542, 4.924, 2.916], [1.373, 3.837, 6.495], [10.921, 2.644, 8.514], [5.712, 8.876, 0.479], [6.886, 10.559, 5.759], [11.021, 0.915, 3.99], [11.069, 9.756, 11.333], [7.851, 1.267, 3.242], [1.182, 0.029, 1.657], [4.369, 4.058, 6.474], [2.987, 4.274, 9.096], [3.314, 6.725, 5.174], [5.591, 8.896, 3.73], [4.286, 11.052, 1.939]], "Ba": [[8.72, 10.259, 9.223], [4.635, 2.877, 0.578], [0.517, 6.71, 9.339], [0.672, 6.779, 2.12], [1.694, 9.868, 4.901], [8.523, 1.855, 6.327], [3.708, 0.885, 8.023], [4.189, 7.87, 8.121], [6.64, 5.785, 1.808], [6.904, 3.16, 9.161], [6.854, 6.491, 5.992], [9.144, 9.235, 2.954], [9.644, 4.235, 3.371]], "O": [[4.643, 1.9, 3.928], [7.844, 1.007, 10.662], [1.646, 4.632, 8.019], [4.273, 3.554, 8.141], [7.859, 7.197, 11.049], [5.169, 7.392, 11.049], [9.477, 2.727, 0.777], [6.429, 6.712, 8.465], [0.724, 2.315, 7.177], [8.289, 0.261, 1.928], [11.392, 9.432, 9.638], [3.851, 5.431, 1.28], [5.321, 1.291, 9.91], [1.987, 7.386, 6.177], [9.846, 3.865, 7.934], [4.268, 5.787, 6.318], [0.178, 4.878, 5.653], [7.211, 2.926, 3.174], [2.308, 7.526, 0.197], [11.428, 11.072, 2.867], [3.294, 5.857, 9.751], [2.747, 0.267, 2.352], [10.292, 5.546, 11.081], [0.884, 2.142, 3.753], [8.721, 4.887, 5.628], [5.208, 10.873, 6.248], [6.467, 9.979, 10.813], [2.819, 3.313, 2.726], [7.997, 10.9, 6.998], [2.521, 5.979, 3.812], [9.109, 6.452, 2.097], [2.76, 9.485, 9.639], [2.871, 3.411, 5.614], [11.065, 0.163, 5.527], [1.257, 10.042, 0.61], [5.467, 0.563, 1.127], [11.378, 3.0, 10.177], [10.309, 1.009, 8.223], [1.332, 10.74, 7.429], [10.244, 11.243, 0.061], [0.277, 4.191, 1.527], [9.463, 1.678, 3.94], [7.018, 9.066, 4.787], [11.312, 7.748, 4.336], [6.228, 8.442, 2.128], [5.116, 4.689, 3.622], [4.776, 10.451, 3.522], [4.476, 7.895, 4.61], [1.558, 0.575, 9.752], [5.915, 3.381, 5.942], [10.625, 6.709, 7.094], [2.664, 3.119, 10.382], [10.371, 8.31, 0.555], [1.097, 1.661, 0.917], [6.924, 0.49, 4.561], [6.279, 4.835, 10.823], [2.989, 0.646, 5.227], [4.091, 9.635, 0.858]]}}, "run_times": ["melt and quench on the learned potential PET-MAD-S 1.6 (with VASP's single points, to correct its pressure), 6 runs (101 to 103 atoms): 4,924 to 9,856 s each on 4 vCPUs (AMD EPYC).", "r²SCAN+rVV10 relaxation in VASP, 6 runs (101 to 103 atoms): 265 to 684 s each on 16 vCPUs (AMD EPYC, Intel Xeon).", "r²SCAN response to a field in VASP, 4 runs (101 to 103 atoms): 954 to 1,617 s each on 16 vCPUs (AMD EPYC, Intel Xeon).", "r²SCAN+rVV10 force constants in VASP, 4 runs (101 to 103 atoms): 597 to 653 s each on 16 vCPUs (AMD EPYC, Intel Xeon).", "r²SCAN+rVV10 elastic constants in VASP, 6 runs (101 to 103 atoms): 784 to 1,242 s each on 16 vCPUs (AMD EPYC, Intel Xeon).", "HSE06 levels in VASP, 4 runs (101 to 103 atoms): 160 to 238 s each on 16 vCPUs (AMD EPYC, Intel Xeon).", "r²SCAN optical spectrum in VASP, 4 runs (101 to 103 atoms): 512 to 1,064 s each on 16 vCPUs (AMD EPYC)."]}